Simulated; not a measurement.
{"formula": "NiPt12In3", "space_group": "P4/mmm", "property": "Bader charges", "method": {"name": "r²SCAN, with Bader's analysis of the density", "program": "our DFT code", "known_error": "In our tests on over 100 crystals, our DFT code's and VASP's mean charges of an element differed by 0.01 e in the median, and by about 0.3 e at most, in perchlorates, where our DFT code's match a calculation with all the electrons."}, "notes": ["Sites are numbered by element in the order of the structure's list, and are given only where an element's atoms differ by 0.05 e or more.", "A Bader charge is not an oxidation state: in a salt it's usually smaller, and in an alloy it also counts how the atoms share the space.", "Our own script averages the atoms' charges, and gives any maximum of the density on a bond between two like atoms of a non-metal or metalloid to those atoms.", "Electrons between the atoms, as in an electride, count as an atom's unless the density has a maximum there.", "The values leave out spin–orbit coupling.", "The remaining notes are on the crystal's structure and ground state.", "r²SCAN can give a metal moments that are too large, or that the real one lacks, and can choose the wrong order."], "caution": "The crystal's structure or ground state is in some doubt; see the notes after the results.", "structure": {"cell": {"a": 3.989, "c": 15.832}, "sites": [["Ni", "1a", 0, 0, 0], ["Pt", "1c", 0.5, 0.5, 0], ["Pt", "1d", 0.5, 0.5, 0.5], ["Pt", "2h", 0.5, 0.5, 0.2442], ["Pt", "4i", 0, 0.5, 0.1161], ["Pt", "4i", 0, 0.5, 0.3722], ["In", "1b", 0, 0, 0.5], ["In", "2g", 0, 0, 0.2448]], "relaxed_in": "r²SCAN", "starting_structure": "a calculated one from the Alexandria database"}, "values": {"mean_charges_e": {"Ni": 0.62, "Pt": -0.34, "In": 1.15}, "charges_of_unlike_sites_e": {"Pt1": -0.16, "Pt2": -0.39, "Pt3": -0.4, "Pt4": -0.3, "Pt5": -0.38}, "mean_basin_volumes_Å3": {"Ni": 10.0, "Pt": 17.0, "In": 12.7}}, "ground_state": {"method": "r²SCAN", "program": "our DFT code", "energy_above_hull_meV_per_atom": 17, "magnetic_order": "antiferromagnetic"}, "notes_on_the_results": {"notes": ["The remaining notes are on the crystal's structure and ground state.", "In its magnetic order, a distortion strains the crystal by up to 0.4% and shifts atoms by up to 0.02 Å, which is averaged out in the structure that is given."]}, "run_times": {"this_property": ["Our DFT code, r²SCAN single point with Bader charges (32 atoms, 320 k-points, spin-polarised): 5.1 min on 16 vCPUs (AMD EPYC)."]}}